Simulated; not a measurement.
{"formula": "Ni2Si", "space_group": "Pnma", "property": "relaxed structure and ground state", "method": {"name": "PBEsol", "program": "dft", "in_general": "The crystal is relaxed with density functional theory in a plane-wave PAW code, using PBEsol, a GGA functional, with spin. DFT starts from a learned potential's guess (PET-MAD or PET-OMat) where that lies near the starting structure, and from the starting structure too where the guess goes far. A few collinear magnetic orders are tried wherever a moment survives, and the relaxation keeps the starting symmetry unless such an order lowers it. All this is at 0 K, for perfectly ordered crystals, without zero-point energy, spin–orbit coupling, a Hubbard U or long-range dispersion forces."}, "structure": {"cell": {"a": 4.915, "b": 3.7, "c": 7.005}, "sites": [["Ni", "4c", 0.0419, 0.25, 0.2076], ["Ni", "4c", 0.1716, 0.25, 0.5603], ["Si", "4c", 0.2083, 0.25, 0.8867]], "relaxed_in": "PBEsol", "starting_structure": "a measured one from the Crystallography Open Database", "before_relaxation": {"space_group": "Pnma", "cell": {"a": 4.99, "b": 3.72, "c": 7.06}, "sites": [["Ni", "4c", 0.042, 0.25, 0.203], ["Ni", "4c", 0.175, 0.25, 0.563], ["Si", "4c", 0.237, 0.25, 0.886]]}}, "values": {"volume_Å3_per_atom": 10.61, "density_g_per_cm3": 7.59, "formation_energy_eV_per_atom": -0.625, "band_gap_eV": 0.0, "magnetic_order": "none"}, "measured": ["Measured at an unlisted temperature: a = 4.990 Å, b = 3.720 Å and c = 7.060 Å (Toman, Acta Crystallographica 5, 329, 1952; COD 2310985). The relaxed volume is 2.8% smaller. In the measured cell, the relaxed fractional coordinates put every atom within 0.15 Å of its measured place."], "notes_on_the_results": {"notes": ["Relaxed Ni₂Si: space group Pnma, 12 atoms in the primitive cell, 10.61 Å³ per atom, 7.59 g/cm³", "Neighbours: Ni1 has 5 Si (2 at 2.32, 1 at 2.39 and 2 at 2.55 Å) and 8 Ni at 2.53 to 2.68 Å. Ni2 has 5 Si (3 at 2.29, 1 at 2.31 and 1 at 2.66 Å) and 8 Ni at 2.54 to 2.68 Å. Si has 10 Ni at 2.29 to 2.66 Å. The shortest Si–Si distance is 3.12 Å.", "Formation energy: −0.625 eV per atom, from ferromagnetic fcc Ni (space group Fm-3m) and Si (space group Fd-3m).", "Magnetism: no moments. No lower state came from starting with parallel spins.", "Band gap (PBEsol): none, so it is a metal. The density of states at the Fermi level, averaged over about 0.1 eV, is 0.50 per eV per atom."]}, "run_times": {"this_calculation": ["PBEsol single point, 5 runs (12 atoms): from 12 s (72 k-points, spin-polarised) to 29 s (240 k-points, spin-polarised, light settings) on 4 vCPUs, summing to 82 s.", "PBEsol relaxation (12 atoms, 288 k-points, 6 steps): 25 s on 16 vCPUs (AMD EPYC).", "PBEsol single point with band energies (12 atoms, 336 k-points, bands at 310 k-points): 8 s on 16 vCPUs (AMD EPYC).", "Together these used 14 vCPU-minutes."]}}